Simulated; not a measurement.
{"formula": "YNi5Al", "space_group": "Pnma", "property": "orbital make-up of the electronic states", "method": {"name": "r²SCAN, with Löwdin's projections of the states", "program": "our DFT code", "known_error": "In our tests on 61 crystals, our DFT code and VASP agreed within 0.05 eV on a centre and 1 point on a share nine times in ten, but another choice of orbitals often changes a share by 10 to 60% of itself, and typically moves a centre by 0.1 eV, or by 0.3 for an early metal's d and 0.7 for a metal's p."}, "notes": ["Our DFT code projects the states on free atoms' orbitals, made orthogonal by Löwdin's method, and our own script averages over energy, so counts and shares are approximate.", "A shell's centre is the mean energy of the middle 80% of its filled states, over all its element's atoms, and its marks are the means around their 10% and 90% points. Its count includes its share of the bonds, so a formally empty shell has one too.", "Energies are from the Fermi level, and states are counted down to −12 eV, or −17 for Y 4d and Al 3p. A shell may have gaps between its marks, so its centre is a mean and needn't be a level. Weight in a distant band can pull a mark far out, and the centre too.", "Densities of states are of both spins, and are converged to about 5%, except beside narrow peaks and in dips. Those at the Fermi level are averaged over about 0.1 eV, so beside a steep edge they take in its tail.", "The rest of the states lies in shells that aren't named, such as most elements' outer s, or in no orbital, as between the atoms. Most metals' empty p shells aren't projected on, so their neighbours' counts and shares take in part of that weight.", "The d shell of Y is wide enough to take in part of the neighbours' states, so its weight in the filled states and at the Fermi level can be too high."], "caution": "The crystal's structure or ground state is in some doubt; see the notes after the results.", "structure": {"cell": {"a": 7.828, "b": 4.742, "c": 9.919}, "sites": [["Y", "4c", 0.2471, 0.25, 0.0589], ["Ni", "4c", 0.0942, 0.25, 0.5162], ["Ni", "4c", 0.1868, 0.25, 0.7493], ["Ni", "4c", 0.4512, 0.25, 0.5945], ["Ni", "8d", 0.0661, 0.0046, 0.3057], ["Al", "4c", 0.3583, 0.25, 0.3588]], "relaxed_in": "r²SCAN", "starting_structure": "a calculated one from the Alexandria database"}, "values": {"filled_shells": {"Y 4d": {"electrons_per_atom": 2.4, "centre_eV": -2.88, "lower_mark_eV": -5.6, "upper_mark_eV": -0.7}, "Ni 3d": {"electrons_per_atom": 8.9, "centre_eV": -1.96, "lower_mark_eV": -3.6, "upper_mark_eV": -0.6}, "Al 3p": {"electrons_per_atom": 2.4, "centre_eV": -3.49, "lower_mark_eV": -5.9, "upper_mark_eV": -1.3}}, "states_at_the_fermi_level_per_eV_per_atom": 0.66, "mean_states_per_eV_per_atom_in_ranges_from_the_fermi_level": {"−1.5 to 0 eV": 1.75, "−0.3 to 0 eV": 0.87, "0 to 0.3 eV": 0.6, "0 to 1.5 eV": 0.56}, "shares_at_the_fermi_level_percent": {"Ni 3d": 80, "Y 4d": 6, "Al 3p": 4, "the rest": 10}, "states_at_the_fermi_level_per_eV_per_atom_of_its_element": {"Y 4d": 0.27, "Ni 3d": 0.74, "Al 3p": 0.2}}, "ground_state": {"method": "r²SCAN", "program": "our DFT code", "energy_above_hull_meV_per_atom": 39, "magnetic_order": "antiferromagnetic", "kind_of_order_is_decided_in_this_method": false}, "notes_on_the_results": {"notes": ["Within 1.5 eV of the Fermi level the density of states, per eV and atom and averaged over about 0.1 eV, is highest (2.42) at −1.25 eV. Within 1.5 eV of the Fermi level it is lowest (0.42) at the upper end of that range.", "The remaining notes are on the crystal's structure and ground state.", "The magnetic order is undecided, since the lowest states are too close to rank with confidence. DFT often gives a metal weak moments that the real one lacks, so this one's may not be real."]}, "run_times": {"this_property": ["Our DFT code, r²SCAN single point with density of states (28 atoms, 160 k-points, 882-point k-mesh for the density of states, spin-polarised): 23 min on 16 vCPUs (Intel Xeon)."]}}